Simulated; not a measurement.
{"formula": "CaBi2F12", "space_group": "P-1", "property": "Seebeck coefficient against doping and temperature", "of": {"carriers": "holes"}, "method": {"name": "Boltzmann equation at a constant relaxation time, on r²SCAN's bands with spin–orbit coupling and without rVV10", "program": "The DFT code and BoltzTraP2 26.3.1", "known_error": "In our only tests with gaps over 1 eV in r²SCAN, on three oxides and TiCoSb, whose gaps reach 2.2 eV, it fell short of all 14 measured coefficients, typically by a third. Our checks add no k-points between the lines that a note describes, so a value can occasionally be off by several times what they show, above all where many bands cross near an edge, as in a supercell."}, "notes": ["Each mass is that of one parabolic band with as many holes and the same conductivity or Seebeck coefficient.", "The values without an axis are for grains of all orientations side by side. In so low a symmetry the axes are the conductivity's principal ones, which are found anew at each doping and temperature.", "While one sign of carrier conducts, the coefficient depends on how the relaxation time changes with energy, and not on its length. The second set of values has scattering in proportion to the density of states, which in doped crystals missed measurements by more, nearly always falling short, and sometimes had the wrong sign.", "Doping only moves the Fermi level in the static crystal's bands, which is crude at 10²¹ per cm³. Phonon drag and polarons are left out, and whether the crystal can be so doped or so heated isn't calculated.", "The remaining notes are on the crystal's structure and ground state.", "The gap of a halide in r²SCAN+rVV10 is typically 25 to 35% too narrow, by our tests."], "caution": "Some of these results are doubtful; see the notes after them.", "structure": {"cell": {"a": 5.082, "b": 5.732, "c": 8.792, "alpha": 104.57, "beta": 91.19, "gamma": 115.88}, "sites": [["Ca", "1a", 0, 0, 0], ["Bi", "2i", 0.2259, 0.4734, 0.7163], ["F", "2i", 0.1864, 0.7316, 0.6163], ["F", "2i", 0.1999, 0.7559, 0.2877], ["F", "2i", 0.2156, 0.7254, 0.9275], ["F", "2i", 0.2892, 0.2653, 0.8595], ["F", "2i", 0.2976, 0.2461, 0.531], ["F", "2i", 0.3304, 0.2846, 0.2187]], "relaxed_in": "r²SCAN+rVV10", "starting_structure": "a guess, made by putting other elements into another crystal's structure, and relaxing or resizing it with learned potentials"}, "values": {"net_doping_per_cm3": [1e+18, 1e+19, 1e+20, 1e+21], "seebeck_coefficient_microvolt_per_K": {"300 K": [868, 670, 472, 275], "600 K": [923, 724, 526, 328], "900 K": [950, 751, 553, 354]}, "seebeck_coefficient_with_scattering_by_density_of_states_microvolt_per_K": {"300 K": [842, 644, 446, 252], "600 K": [916, 718, 519, 322], "900 K": [956, 758, 559, 361]}, "seebeck_coefficient_by_axis_microvolt_per_K": {"best conducting": {"300 K": [853, 654, 456, 259], "600 K": [911, 713, 514, 316], "900 K": [946, 747, 549, 350]}, "second": {"300 K": [880, 682, 484, 288], "600 K": [933, 734, 536, 337], "900 K": [951, 752, 554, 355]}, "third": {"300 K": [896, 697, 499, 300], "600 K": [934, 735, 537, 338], "900 K": [956, 758, 559, 360]}}, "conductivity_over_relaxation_time_1e18_per_ohm_m_s": {"300 K": [0.00076, 0.0076, 0.076, 0.73], "600 K": [0.00051, 0.0051, 0.051, 0.5], "900 K": [0.00039, 0.0039, 0.039, 0.39]}, "conductivity_over_relaxation_time_by_axis_1e18_per_ohm_m_s": {"best conducting": {"300 K": [0.0012, 0.012, 0.12, 1.1], "600 K": [0.00072, 0.0072, 0.072, 0.7], "900 K": [0.00053, 0.0053, 0.053, 0.52]}, "second": {"300 K": [0.00068, 0.0068, 0.068, 0.66], "600 K": [0.0005, 0.005, 0.05, 0.5], "900 K": [0.0004, 0.004, 0.04, 0.39]}, "third": {"300 K": [0.00039, 0.0039, 0.039, 0.38], "600 K": [0.0003, 0.003, 0.03, 0.3], "900 K": [0.00024, 0.0024, 0.024, 0.24]}}, "fermi_level_below_the_valence_band_top_eV": {"300 K": [-0.21, -0.15, -0.09, -0.03], "600 K": [-0.47, -0.35, -0.23, -0.11], "900 K": [-0.74, -0.57, -0.39, -0.21]}, "conductivity_mass_in_electron_masses": {"300 K": [37, 37, 37, 39], "600 K": [55, 55, 56, 57], "900 K": [72, 72, 72, 73]}, "seebeck_mass_in_electron_masses": {"300 K": [18, 18, 18, 18], "600 K": [14, 14, 14, 14], "900 K": [11, 11, 11, 11]}, "highest_power_factor_over_relaxation_time_1e10_W_per_m_K2_s": {"300 K": 5.5, "600 K": 5.3, "900 K": 4.8}, "doping_at_that_power_factor_per_cm3": {"300 K": 1e+21, "600 K": 1e+21, "900 K": 1e+21}, "seebeck_coefficient_at_that_power_factor_microvolt_per_K": {"300 K": 275, "600 K": 328, "900 K": 354}, "gap_of_these_bands_eV": 3.58}, "ground_state": {"method": "r²SCAN+rVV10", "program": "dft", "energy_above_hull_meV_per_atom": 0, "magnetic_order": "none"}, "notes_on_the_results": {"notes": ["The holes are so heavy that they may hop rather than move in bands, which the calculation assumes.", "The bands have a gap of 3.58 eV, against a gap of 3.54 eV without spin–orbit coupling.", "Within 0.3 eV of their top, the valence bands have maxima at Γ (one valley), at the zone-boundary point k = (0, 0, 0.5) (one valley, 0.03 eV lower), at Γ (one valley, 0.07 eV lower), at the zone-boundary point k = (0, 0.5, 0) (one valley, 0.09 eV lower) and further off at other points. Here k is in the reciprocal axes of the conventional cell. Valleys with a barrier of under 15 meV between them count as one. Where two bands cross, the interpolation can make the crossing look like a valley.", "The sums count the calculated bands' states within 1.2 eV of the band edges, with BoltzTraP2's limit on the Fermi function's argument (fd._FD_XMAX) set to 60. For the second set, our script finds the mean squared velocity at each energy in bins of 0.005 meV, on up to eight randomly shifted k-meshes.", "BoltzTraP2 interpolated the bands from 1,204 k-points that symmetry leaves distinct, and misses further points near the edges by about 1 meV. The crystal's lattice planes lie up to 8.4 Å apart, so each k-point near a band edge was put on a line of 16 across the zone, at right angles to those planes. As a check, the sums were repeated with lines of half as many, and with a Fourier series that is smoother from one line to the next, each time with other random shifts. That changes the given tables of Seebeck coefficients and conductivities by 1% or less, with a coefficient's size taken as at least 86 μV/K and at most 500.", "The highest power factor is sought among the dopings of 10¹⁷ to 10²¹ per cm³ that give the coefficient the carriers' own sign, and leave the Fermi level within 0.5 eV of the gap. At 300, 600 and 900 K it is still rising at one of those limits."]}, "run_times": {"this_property": ["r²SCAN single point (15 atoms, 48 k-points): 9 s on 4 vCPUs (AMD EPYC).", "r²SCAN single point (15 atoms, 192 k-points): 11 s on 16 vCPUs (AMD EPYC).", "r²SCAN single point with band energies (15 atoms, 48 k-points, bands at 144 k-points): 13 s on 16 vCPUs (AMD EPYC).", "r²SCAN single point with band energies (15 atoms, 48 k-points, bands at 22 k-points): 13 s on 4 vCPUs (AMD EPYC).", "r²SCAN+SOC single point with band energies, 2 runs (15 atoms, 48 k-points): 31 s (bands at 85 k-points) and 33 s (bands at 100 k-points) on 16 vCPUs (AMD EPYC).", "r²SCAN+SOC single point with band energies, 5 runs (15 atoms, 48 k-points): from 67 s (bands at 211 k-points) to 2.3 min (bands at 212 k-points) on 16 vCPUs (Intel Xeon), summing to 9.1 min.", "BoltzTraP2, band interpolation and Boltzmann transport, 3 runs (15 atoms, 23 bands): from 42 s (604 irreducible k-points) to 63 s (1,204 irreducible k-points) on 4 vCPUs (AMD EPYC), summing to 2.7 min.", "BoltzTraP2, band interpolation and search for valleys (15 atoms, 23 bands, 153 irreducible k-points): 3 s on 4 vCPUs (Intel Xeon).", "Together these used 3.0 vCPU-hours."]}}